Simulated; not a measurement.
{"formula": "Zn3CoAl8O16", "space_group": "P-4m2", "property": "magnetic ground state among collinear orders", "method": {"name": "r²SCAN+U (U = 2.3 eV on Co)", "program": "dft", "known_error": "On oxides and halides with a U in our tests, it told rightly whether a magnet has a net moment or is an antiferromagnet in 158 of 184, missed measured ordered moments by 0.3 μB on average, and gave an order to 10 of 11 that really have none. Its competing phases and elements may have used one too. Put on one zero, their energies agreed within 0.13 meV per atom in nine of ten, but about one magnetic run in fifty ended in another state."}, "notes": ["The moments are spins alone, and a site's is that within a sphere whose radius is about 0.4 of its atom's shortest bond.", "A label such as O3 counts that element's sites, in the structure's order.", "In our tests on oxides, the gap in r²SCAN with a U missed measured ones by 0.5 eV on average, and was about as often too wide as too narrow."], "caution": "Some of these results are doubtful; see the notes after them.", "structure": {"cell": {"a": 5.718, "c": 8.086}, "sites": [["Zn", "1a", 0, 0, 0], ["Zn", "2g", 0, 0.5, 0.2498], ["Co", "1c", 0.5, 0.5, 0.5], ["Al", "4j", 0.25, 0, 0.3746], ["Al", "4k", 0.2497, 0.5, 0.8753], ["O", "4j", 0.2218, 0, 0.6108], ["O", "4j", 0.2781, 0, 0.1386], ["O", "4k", 0.2206, 0.5, 0.6402], ["O", "4k", 0.2784, 0.5, 0.1109]], "relaxed_in": "r²SCAN+U (U = 2.3 eV on Co)", "starting_structure": "a calculated one from the Alexandria database"}, "values": {"magnetic_order": "antiferromagnetic", "kind_of_order_is_decided_in_this_method": true, "net_moment_μB_per_formula_unit": 0.0, "site_moments_μB": {"Co": [2.5, -2.5], "O3": [0.04, -0.04]}, "list_of_orders": [{"order": "the ground state's order (spins opposed in all of the Co–Co pairs at 5.72 Å and all at 8.09 Å)", "energy_meV_per_magnetic_atom": -1.6}, {"order": "spins opposed in all of the Co–Co pairs at 5.72 Å and none at 8.09 Å", "energy_meV_per_magnetic_atom": -1.5}, {"order": "spins opposed in half of the Co–Co pairs at 5.72 Å and none at 8.09 Å", "energy_meV_per_magnetic_atom": -0.8}, {"order": "spins opposed in half of the Co–Co pairs at 5.72 Å and all at 8.09 Å", "energy_meV_per_magnetic_atom": -0.8}, {"order": "parallel spins", "energy_meV_per_magnetic_atom": 0}]}, "ground_state": {"method": "r²SCAN+U", "program": "dft", "energy_above_hull_meV_per_atom": 0}, "notes_on_the_results": {"notes": ["By their coarse meshes of k-points, the list's energies can be several meV off.", "Spins are opposed in all of the Co–Co pairs at 5.72 Å and in 1/3 at 8.09 Å. The spins form alternating (111) layers, 3.6 Å apart.", "This is the lowest state found from seven collinear starts. The list's distances and energies, per Co, are from rougher runs with fewer k-points, on the structure relaxed from parallel spins. With the full k-points, and relaxed only where that promised a gain, this state lies 1.5 meV per Co below parallel spins. Relaxing this order promised next to no gain, so its structure is the one to which the parallel start relaxed. The list leaves out further states, from 0.0 up.", "The electrons with a U may settle in several states, and this is the lowest that a search found in this cell."]}}